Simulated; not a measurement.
{"formula": "Ag3Au6Ge", "space_group": "P2_1/m", "property": "orbital make-up of the electronic states", "method": {"name": "r²SCAN, with Löwdin's projections of the states", "program": "our DFT code", "known_error": "In our tests on 61 crystals, our DFT code and VASP agreed within 0.05 eV on a centre and 1 point on a share nine times in ten, but another choice of orbitals often changes a share by 10 to 60% of itself, and typically moves a centre by 0.1 eV, or by 0.3 for an early metal's d and 0.7 for a metal's p."}, "notes": ["Our DFT code projects the states on free atoms' orbitals, made orthogonal by Löwdin's method, and our own script averages over energy, so counts and shares are approximate.", "A shell's centre is the mean energy of the middle 80% of its filled states, over all its element's atoms, and its marks are the means around their 10% and 90% points. Its count includes its share of the bonds, so a formally empty shell has one too.", "Energies are from the Fermi level, and states are counted down to −12 eV, or −17 for Ge 4s and Ge 4p. A shell may have gaps between its marks, so its centre is a mean and needn't be a level. Weight in a distant band can pull a mark far out, and the centre too.", "Densities of states are of both spins, and are converged to about 5%, except beside narrow peaks and in dips. Those at the Fermi level are averaged over about 0.1 eV, so beside a steep edge they take in its tail.", "These states are calculated without spin–orbit coupling, which would split Au 5d."], "caution": "Some of these results are doubtful; see the notes after them.", "values": {"filled_shells": {"Ag 4d": {"electrons_per_atom": 9.9, "centre_eV": -4.6, "lower_mark_eV": -6.2, "upper_mark_eV": -2.9}, "Au 5d": {"electrons_per_atom": 9.8, "centre_eV": -4.36, "lower_mark_eV": -6.2, "upper_mark_eV": -2.6}, "Ge 4s": {"electrons_per_atom": 1.8, "centre_eV": -8.0, "lower_mark_eV": -11.0, "upper_mark_eV": -1.7}, "Ge 4p": {"electrons_per_atom": 2.8, "centre_eV": -4.01, "lower_mark_eV": -7.5, "upper_mark_eV": -0.5}}, "states_at_the_fermi_level_per_eV_per_atom": 0.3, "mean_states_per_eV_per_atom_in_ranges_from_the_fermi_level": {"−1.5 to 0 eV": 0.29, "−0.3 to 0 eV": 0.31, "0 to 0.3 eV": 0.29, "0 to 1.5 eV": 0.27}, "shares_at_the_fermi_level_percent": {"Au 5d": 18, "Ge 4p": 17, "Ag 4d": 5, "Ge 4s": 3, "the rest": 56}, "states_at_the_fermi_level_per_eV_per_atom_of_its_element": {"Ag 4d": 0.051, "Au 5d": 0.088, "Ge 4s": 0.1, "Ge 4p": 0.51}}, "structure": {"cell": {"a": 7.691, "b": 4.801, "c": 10.019, "beta": 108.83}, "sites": [["Ag", "2e", 0.0981, 0.25, 0.232], ["Ag", "2e", 0.2989, 0.25, 0.033], ["Ag", "2e", 0.695, 0.25, 0.6317], ["Au", "2e", 0.0944, 0.25, 0.7307], ["Au", "2e", 0.2856, 0.25, 0.5306], ["Au", "2e", 0.4943, 0.25, 0.3346], ["Au", "2e", 0.5019, 0.25, 0.8337], ["Au", "2e", 0.6988, 0.25, 0.1322], ["Au", "2e", 0.9, 0.25, 0.932], ["Ge", "2e", 0.8751, 0.25, 0.4197]], "relaxed_in": "r²SCAN", "starting_structure": "a calculated one from the Alexandria database"}, "ground_state": {"method": "r²SCAN", "program": "our DFT code", "energy_above_hull_meV_per_atom": 58, "magnetic_order": "none"}, "notes_on_the_results": {"notes": ["Within 1.5 eV of the Fermi level the density of states, per eV and atom and averaged over about 0.1 eV, is highest (0.31) at −0.15 eV. Within 1.5 eV of the Fermi level it is lowest (0.23) at +0.40 eV.", "The rest of the states lies in shells that aren't named, such as most elements' outer s, or in no orbital, as between the atoms. At the Fermi level it is so large that the named shells are a poor description. Most metals' empty p shells aren't projected on, so their neighbours' counts and shares take in part of that weight."]}, "run_times": {"this_property": ["Our DFT code, r²SCAN single point with density of states (20 atoms, 160 k-points, 882-point k-mesh for the density of states): 3.8 min on 16 vCPUs (Intel Xeon)."]}}